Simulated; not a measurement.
{"formula": "Ni5PdTe8", "space_group": "F-43m", "property": "orbital make-up of the electronic states", "method": {"name": "r²SCAN, with Löwdin's projections of the states", "program": "our DFT code", "known_error": "In our tests on 61 crystals, our DFT code and VASP agreed within 0.05 eV on a centre and 1 point on a share nine times in ten, but another choice of orbitals often changes a share by 10 to 60% of itself, and typically moves a centre by 0.1 eV, or by 0.3 for an early metal's d and 0.7 for a metal's p."}, "notes": ["Our DFT code projects the states on free atoms' orbitals, made orthogonal by Löwdin's method, and our own script averages over energy, so counts and shares are approximate.", "A shell's centre is the mean energy of the middle 80% of its filled states, over all its element's atoms, and its marks are the means around their 10% and 90% points. Its count includes its share of the bonds, so a formally empty shell has one too.", "Energies are from the Fermi level, and states are counted down to −12 eV, or −17 for Te 5s and Te 5p. A shell may have gaps between its marks, so its centre is a mean and needn't be a level. Weight in a distant band can pull a mark far out, and the centre too.", "Densities of states are of both spins, and are converged to about 5%, except beside narrow peaks and in dips. Those at the Fermi level are averaged over about 0.1 eV, so beside a steep edge they take in its tail.", "The rest of the states lies in shells that aren't named, such as most elements' outer s, or in no orbital, as between the atoms. Most metals' empty p shells aren't projected on, so their neighbours' counts and shares take in part of that weight.", "These states are calculated without spin–orbit coupling, which would split Te 5p."], "caution": "The crystal's structure or ground state is in some doubt; see the notes after the results.", "values": {"filled_shells": {"Ni 3d": {"electrons_per_atom": 8.8, "centre_eV": -2.44, "lower_mark_eV": -4.0, "upper_mark_eV": -1.2}, "Pd 4d": {"electrons_per_atom": 9.3, "centre_eV": -3.33, "lower_mark_eV": -5.1, "upper_mark_eV": -1.7}, "Te 5s": {"electrons_per_atom": 1.9, "centre_eV": -12.02, "lower_mark_eV": -13.3, "upper_mark_eV": -8.0}, "Te 5p": {"electrons_per_atom": 4.2, "centre_eV": -3.84, "lower_mark_eV": -6.1, "upper_mark_eV": -1.1}}, "states_at_the_fermi_level_per_eV_per_atom": 0.53, "mean_states_per_eV_per_atom_in_ranges_from_the_fermi_level": {"−1.5 to 0 eV": 0.6, "−0.3 to 0 eV": 0.5, "0 to 0.3 eV": 0.62, "0 to 1.5 eV": 0.66}, "shares_at_the_fermi_level_percent": {"Te 5p": 47, "Ni 3d": 40, "Te 5s": 4, "Pd 4d": 3, "the rest": 5}, "states_at_the_fermi_level_per_eV_per_atom_of_its_element": {"Ni 3d": 0.6, "Pd 4d": 0.25, "Te 5s": 0.041, "Te 5p": 0.43}}, "structure": {"cell": {"a": 10.774}, "sites": [["Ni", "4a", 0, 0, 0], ["Ni", "16e", 0.6254, 0.6254, 0.6254], ["Pd", "4c", 0.25, 0.25, 0.25], ["Te", "16e", 0.3881, 0.3881, 0.3881], ["Te", "16e", 0.8668, 0.8668, 0.8668]], "relaxed_in": "r²SCAN", "starting_structure": "a calculated one from the Alexandria database"}, "ground_state": {"method": "r²SCAN", "program": "our DFT code", "energy_above_hull_meV_per_atom": 4, "magnetic_order": "ferromagnetic", "kind_of_order_is_decided_in_this_method": false}, "notes_on_the_results": {"notes": ["Within 1.5 eV of the Fermi level the density of states, per eV and atom and averaged over about 0.1 eV, is highest (1.26) at the lower end of that range. Within 1.5 eV of the Fermi level it is lowest (0.28) at −0.75 eV.", "The remaining notes are on the crystal's structure and ground state.", "The magnetic order is undecided, since the lowest states are too close to rank with confidence. DFT often gives a metal weak moments that the real one lacks, so this one's may not be real."]}, "run_times": {"this_property": ["Our DFT code, r²SCAN single point with density of states, 3 runs (14 atoms, 11×11×11 k-mesh for the density of states, spin-polarised): from 1.9 min to 4.1 min (both of those: 6×6×6 k-mesh) on 16 vCPUs (AMD EPYC), summing to 8.5 min."]}}